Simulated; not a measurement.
{"material": "amorphous SiO₂/largely crystalline HfO₂ with an oxide layer of 50% Nb and 50% Ti", "family": "dipole layers between amorphous silica and largely crystalline hafnia", "design": {"dopant": "Nb", "codopant": "Ti", "share": 50}, "added_cations_1e14_per_cm2": {"Nb": 3.63, "Ti": 3.63}, "method": "Learned potentials made this structure. NEP89 quenched the two films, and PET-MAD relaxed them, and then, with every mass set to 25 u, melted the middle of the stack at 5000 K, held it at 3200 K for 4.5 ps, cooled it to 1400 K in 9 ps and then to 100 K, and relaxed it. r²SCAN at 500 eV (PAW, Γ point, dipole correction) then relaxed it for up to 12 steps, towards 0.12 eV/Å. Atoms tagged 0 stayed where the potentials put them, and those tagged 2 moved as one body. The undoped stacks' and crystalline oxides' values were calculated beforehand in the DFT code, with the same PAW files. A threshold shift is the vacuum step of a blank, which is the same stack with a layer of HfO₂, less this stack's.", "check_against_measurements": "This method missed its check: for six elements, differences between mean shifts were 0.32 V off, where 0.25 was allowed and predicting no change gives 0.44. That supports a large change's direction, and not its size. The other quantities are unchecked. No measured shift was compared for Nb. Measured with Ti alone, in other stacks: about +0.25 V for 1 nm of its oxide (Maeng et al., Applied Physics Letters 96, 082905, 2010).", "limits": "There is no silicon channel, gate metal or fixed charge, and the layer was put at the interface by hand. The potentials have no explicit long-range electrostatics. PET-MAD's energies favour large dipoles more than r²SCAN's do, so it probably exaggerates differences between layers. The slab's free faces can set its gap. The melt's height is fixed by an assumed volume for each oxide, which the added thickness mostly repeats.", "note": "This is one small glass. Its step scatters from glass to glass by 0.6 to 1.2 V, depending on the layer, so only the mean of many is a prediction. A state's shares are as the DFT code divides it among the atoms, and another division would give other shares.", "zero_of_the_shifts": "The blank only adds HfO₂ to HfO₂, which should shift nothing, yet its vacuum step lies 0.26 ± 0.05 V from that of the stack with no layer, for an unknown cause. So the zero of these shifts is unsure by about that much, and those from the blank were mostly more negative than the measured ones. This layer's mean shift is negative from the blank and positive from the stack with no layer, so the calculation doesn't show which way it moves a threshold.", "threshold_shift_of_all_cells_V": {"mean": -0.101, "standard_error": 0.06, "cells": 127, "mean_from_the_stack_with_no_layer": 0.162}, "r2SCAN": {"vacuum_step_hafnia_less_silica_eV": -1.213, "slab_gap_eV": 2.951, "highest_filled_state_shares": {"O": 0.94, "Si": 0.0, "Hf": 0.06, "Nb": 0.0, "Ti": 0.0}, "lowest_empty_state_shares": {"O": 0.26, "Si": 0.0, "Hf": 0.02, "Nb": 0.33, "Ti": 0.39}, "threshold_shift_V": -0.077, "largest_force_left_eV_per_angstrom": 1.365, "dopants": {"Nb": {"effective_coordination_number": 4.68, "oxygen_bond_angstrom": 1.917, "share_of_its_oxygens_on_Si": 0.06, "share_of_its_oxygens_on_Hf": 0.67}, "Ti": {"effective_coordination_number": 4.45, "oxygen_bond_angstrom": 1.871, "share_of_its_oxygens_on_Si": 0.33, "share_of_its_oxygens_on_Hf": 0.4}}, "Si_O_Si_bridges": 44, "oxygens_on_one_Si": 8, "O_O_bonds": 0}, "structure_from_the_learned_potentials": {"cell_angstrom": [10.5, 10.5, 30.0], "elements": "O Si O Si O O O Si Si Si Si O O O O O O O Si O O O O O O O O Si Si O O O Si Si Si Si O O O O O Si O Si Si O O Si O O O Si Si Si O O Si O O O O O O O O O O Si Si O O Si O O O Hf Hf O O O O Hf Hf O O Hf O O O Hf Hf O Hf O O O O O O Hf Hf Hf O Hf Hf O O O O O O O O O Hf Hf Hf O O O O Hf Hf O O O Hf O O Hf O Hf Hf O Hf O O O O Hf O O O O O Nb O O Ti O O O Nb Ti O Ti Nb O O O O O O O O O Ti Nb O O", "tags": "00011100100010000111001100100010110000110000111000011111110011111011111012211122112222122111112111222211121111111112222122222211112121212212222211111111111111111111111111", "positions_angstrom": [[5.39, 8.342, 6.086], [2.246, 3.444, 6.17], [2.34, 6.485, 8.154], [2.161, 8.775, 11.932], [9.099, 5.202, 10.96], [6.184, 9.096, 13.022], [1.194, 2.421, 5.452], [0.856, 8.887, 6.668], [7.811, 4.444, 10.325], [4.861, 2.137, 6.784], [2.404, 6.354, 6.525], [0.125, 1.775, 7.778], [9.112, 9.944, 10.996], [1.341, 10.381, 6.231], [5.27, 7.155, 8.402], [6.27, 3.005, 6.796], [5.158, 4.375, 8.645], [3.176, 3.586, 10.115], [1.196, 1.324, 11.581], [7.73, 10.404, 17.988], [3.773, 2.955, 5.878], [7.704, 4.504, 8.68], [7.521, 1.179, 12.379], [3.984, 4.481, 12.337], [3.962, 6.274, 6.156], [1.108, 8.76, 8.266], [2.319, 8.065, 10.47], [6.443, 4.4, 7.649], [5.823, 9.786, 6.7], [7.312, 9.922, 6.111], [6.973, 0.46, 10.006], [1.628, 7.661, 5.93], [5.475, 5.162, 12.388], [6.925, 1.74, 10.961], [0.986, 2.712, 8.758], [5.941, 8.342, 9.257], [6.418, 5.698, 6.657], [5.719, 9.681, 8.328], [1.713, 10.309, 11.769], [1.195, 7.883, 12.914], [4.353, 1.982, 8.336], [0.433, 1.247, 6.274], [5.031, 0.62, 6.226], [8.786, 10.09, 6.664], [8.95, 0.344, 12.38], [5.161, 8.527, 10.631], [3.598, 8.798, 12.664], [1.553, 7.498, 9.168], [9.752, 8.802, 6.401], [9.444, 0.815, 5.812], [1.853, 4.984, 5.835], [2.665, 3.868, 11.626], [0.14, 5.152, 10.436], [5.05, 8.287, 12.216], [10.228, 1.354, 12.299], [2.136, 2.473, 12.279], [7.042, 8.971, 17.439], [5.454, 2.423, 10.709], [0.121, 3.906, 9.405], [8.699, 10.322, 8.279], [7.538, 8.349, 9.564], [6.459, 4.971, 11.089], [6.245, 4.69, 13.729], [0.336, 6.596, 9.738], [1.266, 1.678, 9.995], [2.088, 3.343, 7.769], [1.366, 4.876, 11.508], [8.138, 9.874, 9.708], [4.569, 3.094, 9.484], [8.008, 2.868, 10.584], [0.23, 4.307, 17.079], [5.295, 6.881, 6.8], [2.971, 1.714, 17.338], [7.77, 0.545, 24.544], [7.442, 9.295, 22.73], [4.774, 6.066, 20.41], [10.015, 2.32, 16.818], [0.855, 7.586, 20.951], [10.211, 0.55, 24.493], [4.914, 9.301, 22.534], [2.886, 7.101, 17.484], [1.665, 4.229, 18.967], [1.08, 4.045, 23.019], [2.52, 4.044, 24.545], [4.961, 7.55, 24.492], [8.916, 5.795, 24.119], [8.522, 5.565, 18.827], [7.77, 4.045, 24.548], [2.193, 2.295, 22.731], [9.771, 2.222, 20.457], [9.338, 6.249, 17.14], [3.699, 7.936, 20.272], [7.113, 4.168, 19.166], [6.145, 0.572, 20.917], [2.52, 0.544, 24.545], [6.754, 9.489, 15.909], [5.164, 4.438, 16.313], [0.961, 0.581, 20.764], [7.442, 2.296, 22.732], [3.665, 5.794, 24.12], [3.666, 9.294, 24.119], [6.33, 4.046, 23.02], [2.058, 8.9, 15.337], [9.71, 5.844, 20.484], [9.844, 9.207, 20.45], [2.192, 9.295, 22.731], [0.5, 6.024, 18.848], [6.097, 7.537, 20.95], [0.673, 4.085, 20.786], [8.566, 3.904, 20.65], [8.317, 1.766, 15.89], [5.827, 4.034, 20.846], [7.675, 7.121, 14.48], [8.406, 2.671, 18.224], [4.891, 2.125, 20.419], [1.079, 0.545, 23.02], [8.916, 2.296, 24.121], [10.211, 4.05, 24.489], [10.165, 2.302, 22.535], [8.781, 7.598, 20.621], [7.771, 7.545, 24.544], [1.08, 7.545, 23.017], [8.916, 9.295, 24.12], [2.52, 7.544, 24.543], [10.164, 9.304, 22.533], [10.164, 5.804, 22.534], [5.229, 9.285, 20.318], [3.058, 2.808, 19.758], [8.902, 0.484, 20.393], [2.026, 7.533, 19.257], [2.192, 5.794, 22.73], [2.206, 0.96, 19.125], [6.33, 7.545, 23.019], [2.896, 5.602, 19.772], [6.329, 0.544, 23.018], [0.188, 8.662, 18.652], [7.443, 5.794, 22.733], [10.211, 7.55, 24.49], [3.839, 0.364, 20.076], [3.665, 2.294, 24.121], [4.915, 2.301, 22.536], [4.96, 4.049, 24.492], [4.961, 0.547, 24.491], [4.914, 5.804, 22.535], [2.38, 9.588, 18.224], [1.055, 9.271, 16.873], [5.394, 6.897, 15.861], [0.532, 2.321, 18.76], [1.369, 7.282, 14.619], [8.102, 7.782, 17.396], [0.362, 5.595, 14.634], [0.239, 0.408, 16.787], [1.426, 4.299, 15.435], [3.953, 6.043, 16.496], [5.538, 1.615, 16.11], [7.423, 8.876, 14.302], [4.065, 2.835, 16.305], [8.874, 9.854, 13.666], [5.187, 6.73, 12.534], [5.708, 5.561, 18.783], [5.917, 2.462, 18.64], [0.456, 2.765, 15.1], [2.762, 6.038, 15.007], [5.793, 8.89, 18.448], [8.041, 5.062, 16.221], [3.039, 3.186, 14.837], [6.659, 5.69, 15.213], [7.082, 1.466, 17.212], [0.125, 7.63, 16.16], [2.751, 4.368, 17.102]]}, "structure_after_r2SCAN": {"cell_angstrom": [10.5, 10.5, 30.0], "elements": "O Si O Si O O O Si Si Si Si O O O O O O O Si O O O O O O O O Si Si O O O Si Si Si Si O O O O O Si O Si Si O O Si O O O Si Si Si O O Si O O O O O O O O O O Si Si O O Si O O O Hf Hf O O O O Hf Hf O O Hf O O O Hf Hf O Hf O O O O O O Hf Hf Hf O Hf Hf O O O O O O O O O Hf Hf Hf O O O O Hf Hf O O O Hf O O Hf O Hf Hf O Hf O O O O Hf O O O O O Nb O O Ti O O O Nb Ti O Ti Nb O O O O O O O O O Ti Nb O O", "tags": "00011100100010000111001100100010110000110000111000011111110011111011111012211122112222122111112111222211121111111112222122222211112121212212222211111111111111111111111111", "positions_angstrom": [[5.39, 8.342, 6.086], [2.246, 3.444, 6.17], [2.34, 6.485, 8.154], [2.2, 8.884, 11.856], [9.135, 5.186, 10.972], [6.228, 9.093, 12.976], [1.194, 2.421, 5.452], [0.856, 8.887, 6.668], [7.862, 4.42, 10.316], [4.861, 2.137, 6.784], [2.404, 6.354, 6.525], [0.125, 1.775, 7.778], [9.13, 9.937, 10.997], [1.341, 10.381, 6.231], [5.27, 7.155, 8.402], [6.27, 3.005, 6.796], [5.158, 4.375, 8.645], [3.208, 3.598, 10.132], [1.288, 1.385, 11.58], [7.631, 11.218, 17.677], [3.773, 2.955, 5.878], [7.704, 4.504, 8.68], [7.587, 1.21, 12.365], [4.07, 4.508, 12.323], [3.962, 6.274, 6.156], [1.108, 8.76, 8.266], [2.334, 8.076, 10.452], [6.443, 4.4, 7.649], [5.823, 9.786, 6.7], [7.312, 9.922, 6.111], [6.98, 0.439, 10.026], [1.628, 7.661, 5.93], [5.552, 5.181, 12.406], [6.964, 1.741, 10.946], [0.986, 2.712, 8.758], [5.941, 8.342, 9.257], [6.418, 5.698, 6.657], [5.719, 9.681, 8.328], [2.017, 10.46, 11.661], [0.981, 8.306, 12.783], [4.353, 1.982, 8.336], [0.433, 1.247, 6.274], [5.031, 0.62, 6.226], [8.786, 10.09, 6.664], [9.0, 0.353, 12.366], [5.141, 8.564, 10.616], [3.585, 8.694, 12.674], [1.553, 7.498, 9.168], [9.752, 8.802, 6.401], [9.444, 0.815, 5.812], [1.853, 4.984, 5.835], [2.719, 3.927, 11.64], [0.169, 5.158, 10.43], [5.064, 8.296, 12.196], [10.332, 1.286, 12.312], [2.168, 2.553, 12.307], [6.959, 9.745, 17.29], [5.495, 2.425, 10.696], [0.121, 3.906, 9.405], [8.699, 10.322, 8.279], [7.534, 8.344, 9.578], [6.538, 4.914, 11.139], [6.282, 4.854, 13.825], [0.332, 6.603, 9.731], [1.294, 1.724, 10.0], [2.088, 3.343, 7.769], [1.414, 4.932, 11.498], [8.149, 9.866, 9.71], [4.585, 3.089, 9.486], [8.062, 2.839, 10.531], [0.107, 5.031, 17.011], [5.295, 6.881, 6.8], [2.814, 2.477, 17.167], [7.849, 1.368, 24.406], [7.521, 10.118, 22.592], [4.93, 6.873, 20.27], [9.983, 3.038, 16.789], [0.958, 8.419, 20.815], [10.29, 1.372, 24.355], [4.992, 10.124, 22.396], [2.841, 7.955, 17.232], [1.753, 5.008, 18.912], [1.159, 4.868, 22.881], [2.598, 4.866, 24.408], [5.04, 8.372, 24.354], [8.995, 6.618, 23.981], [8.747, 6.415, 18.572], [7.849, 4.868, 24.41], [2.272, 3.118, 22.594], [9.764, 3.089, 20.314], [9.029, 7.012, 16.66], [3.784, 8.724, 20.145], [7.262, 5.083, 18.875], [6.233, 1.405, 20.767], [2.599, 1.367, 24.407], [6.621, 9.992, 15.703], [4.953, 5.19, 16.287], [1.041, 1.311, 20.66], [7.521, 3.119, 22.594], [3.744, 6.617, 23.982], [3.744, 10.116, 23.981], [6.409, 4.869, 22.883], [1.925, 9.604, 15.127], [9.82, 6.706, 20.302], [9.937, 10.045, 20.325], [2.271, 10.118, 22.593], [0.732, 6.776, 18.811], [6.195, 8.386, 20.816], [0.764, 4.859, 20.692], [8.641, 4.811, 20.457], [8.268, 2.701, 15.78], [5.925, 4.881, 20.663], [7.873, 7.371, 15.006], [8.482, 3.328, 18.236], [5.009, 2.977, 20.277], [1.158, 1.368, 22.882], [8.995, 3.118, 23.983], [10.29, 4.873, 24.352], [10.244, 3.125, 22.397], [8.875, 8.429, 20.48], [7.85, 8.368, 24.407], [1.159, 8.368, 22.879], [8.994, 10.118, 23.982], [2.599, 8.366, 24.406], [10.243, 10.127, 22.396], [10.243, 6.626, 22.396], [5.279, 10.109, 20.212], [3.153, 3.578, 19.606], [8.983, 1.302, 20.224], [2.122, 8.295, 19.138], [2.271, 6.616, 22.593], [2.253, 1.721, 19.084], [6.409, 8.368, 22.882], [3.099, 6.371, 19.557], [6.408, 1.367, 22.881], [0.281, 9.463, 18.54], [7.522, 6.617, 22.595], [10.29, 8.373, 24.352], [3.924, 1.19, 19.971], [3.744, 3.117, 23.983], [4.994, 3.123, 22.399], [5.039, 4.872, 24.354], [5.04, 1.369, 24.354], [4.993, 6.626, 22.398], [2.44, 10.418, 18.065], [1.068, 10.047, 16.775], [5.228, 7.441, 15.404], [0.591, 3.09, 18.679], [1.115, 8.033, 14.562], [8.036, 8.58, 17.361], [-0.016, 6.399, 14.803], [0.196, 1.137, 16.647], [1.196, 5.066, 15.383], [3.74, 6.801, 16.229], [5.459, 2.432, 15.968], [7.382, 9.06, 14.354], [3.884, 3.535, 16.137], [8.886, 9.9, 13.686], [5.297, 6.751, 12.472], [5.887, 6.502, 18.635], [5.951, 3.354, 18.465], [0.327, 3.511, 14.99], [2.474, 6.725, 14.821], [5.726, 9.724, 18.302], [7.558, 5.412, 16.616], [2.86, 3.952, 14.702], [6.404, 5.974, 15.296], [7.021, 2.356, 17.068], [-0.014, 8.484, 16.111], [2.606, 5.151, 16.921]]}, "run_times": ["melt and quench of 2 cells with the learned potential PET-MAD, 64 runs (170 atoms): 3,146 to 6,176 s each on 4 vCPUs (AMD EPYC, Intel Xeon).", "r²SCAN relaxation, 128 runs (170 atoms): 121 to 944 s each on 16 vCPUs (AMD EPYC, Intel Xeon).", "HSE06 single point, 4 runs (170 atoms): 525 to 1,645 s each on 16 vCPUs (AMD EPYC, Intel Xeon)."]}